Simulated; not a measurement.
{"formula": "BaGa12O19", "space_group": "P6_3mc", "property": "infrared spectrum", "method": {"name": "r²SCAN, from the harmonic vibrations at Γ and the Born charges", "program": "dft", "known_error": "In our tests of r²SCAN on 200 measured infrared and Raman lines of 41 crystals, half of the frequencies were within 1.6% and nine in ten within 7%, soft ones worst, but no intensity was compared with a measurement."}, "notes": ["By symmetry, the optical modes are 32E2, seen in Raman spectra alone; 24A1 + 31E1, seen in both Raman and infrared spectra; and 7A2 + 25B1 + 7B2, seen in neither.", "Only a few kinds of bond are examined in naming a mode's motion, so it may also stretch others.", "The lines are at their harmonic, transverse frequencies. Stability away from Γ wasn't calculated. Intensities are areas, averaged over directions and for a mole of the formula as it's written. A relative one has the largest as 100, and is null where symmetry forbids the line. Brackets give the direction of the field that is absorbed. Only the main shares of the kinetic energy are given.", "The remaining notes are on the crystal's structure and ground state.", "The gap in r²SCAN is typically 20 to 30% too narrow, by our tests."], "caution": "Some of these results are doubtful; see the notes after them.", "structure": {"cell": {"a": 5.808, "c": 23.004}, "sites": [["Ba", "2b", "1/3", "2/3", -0.0004], ["Ga", "2a", 0, 0, 0.0109], ["Ga", "2a", 0, 0, 0.2511], ["Ga", "2b", "1/3", "2/3", 0.2782], ["Ga", "2b", "1/3", "2/3", 0.4402], ["Ga", "2b", "1/3", "2/3", 0.5616], ["Ga", "2b", "1/3", "2/3", 0.7237], ["Ga", "6c", 0.1675, 0.8325, 0.8594], ["Ga", "6c", 0.169, 0.831, 0.143], ["O", "2a", 0, 0, 0.1011], ["O", "2a", 0, 0, 0.3977], ["O", "2b", "1/3", "2/3", 0.196], ["O", "2b", "1/3", "2/3", 0.8056], ["O", "6c", 0.1549, 0.8451, 0.6984], ["O", "6c", 0.1557, 0.8443, 0.3021], ["O", "6c", 0.182, 0.818, 0.502], ["O", "6c", 0.4972, 0.5028, 0.1029], ["O", "6c", 0.4977, 0.5023, 0.8991]], "relaxed_in": "r²SCAN", "starting_structure": "a calculated one from the Materials Project"}, "values": {"infrared_active_lines": 55, "strongest_line_cm-1": 512, "its_intensity_km_per_mol": 2821, "total_intensity_km_per_mol": 21917, "highest_polar_longitudinal_frequency_cm-1": 753, "lines": [{"frequency_cm-1": 45, "symmetry": "E2", "relative_intensity": null, "raman_active": true, "kinetic_energy": "Ga 74%, O 25%"}, {"frequency_cm-1": 52, "symmetry": "E2", "relative_intensity": null, "raman_active": true, "kinetic_energy": "Ga 56%, Ba 26%, O 18%"}, {"frequency_cm-1": 72, "symmetry": "B1", "relative_intensity": null, "raman_active": false, "kinetic_energy": "Ga 80%, O 16%"}, {"frequency_cm-1": 84, "symmetry": "E1 (⊥ c)", "relative_intensity": 0, "raman_active": true, "kinetic_energy": "Ga 79%, O 21%"}, {"frequency_cm-1": 93, "symmetry": "A1 (∥ c)", "relative_intensity": 2, "raman_active": true, "kinetic_energy": "Ga 74%, Ba 23%"}, {"frequency_cm-1": 94, "symmetry": "E1 (⊥ c)", "relative_intensity": 2, "raman_active": true, "kinetic_energy": "Ba 56%, Ga 35%"}, {"frequency_cm-1": 103, "symmetry": "B1", "relative_intensity": null, "raman_active": false, "kinetic_energy": "Ba 64%, Ga 24%"}, {"frequency_cm-1": 109, "symmetry": "E2", "relative_intensity": null, "raman_active": true, "kinetic_energy": "Ba 56%, Ga 36%"}, {"frequency_cm-1": 113, "symmetry": "B1", "relative_intensity": null, "raman_active": false, "kinetic_energy": "Ga 74%"}, {"frequency_cm-1": 116, "symmetry": "A2", "relative_intensity": null, "raman_active": false, "kinetic_energy": "Ga 86%"}, {"frequency_cm-1": 117, "symmetry": "B2", "relative_intensity": null, "raman_active": false, "kinetic_energy": "Ga 87%"}, {"frequency_cm-1": 123, "symmetry": "B2", "relative_intensity": null, "raman_active": false, "kinetic_energy": "Ga 89%"}, {"frequency_cm-1": 124, "symmetry": "A2", "relative_intensity": null, "raman_active": false, "kinetic_energy": "Ga 90%"}, {"frequency_cm-1": 128, "symmetry": "E1 (⊥ c)", "relative_intensity": 0, "raman_active": true, "kinetic_energy": "Ga 75%, Ba 16%"}, {"frequency_cm-1": 128, "symmetry": "E2", "relative_intensity": null, "raman_active": true, "kinetic_energy": "Ga 88%"}, {"frequency_cm-1": 130, "symmetry": "A1 (∥ c)", "relative_intensity": 6, "raman_active": true, "kinetic_energy": "Ba 62%, Ga 32%"}, {"frequency_cm-1": 151, "symmetry": "B1", "relative_intensity": null, "raman_active": false, "kinetic_energy": "Ga 79%"}, {"frequency_cm-1": 160, "symmetry": "E2", "relative_intensity": null, "raman_active": true, "kinetic_energy": "Ga 90%"}, {"frequency_cm-1": 163, "symmetry": "E2", "relative_intensity": null, "raman_active": true, "kinetic_energy": "Ga 84%"}, {"frequency_cm-1": 163, "symmetry": "E1 (⊥ c)", "relative_intensity": 0, "raman_active": true, "kinetic_energy": "Ga 91%"}, {"frequency_cm-1": 166, "symmetry": "E1 (⊥ c)", "relative_intensity": 0, "raman_active": true, "kinetic_energy": "Ga 88%"}, {"frequency_cm-1": 173, "symmetry": "E2", "relative_intensity": null, "raman_active": true, "kinetic_energy": "Ga 74%"}, {"frequency_cm-1": 174, "symmetry": "E1 (⊥ c)", "relative_intensity": 3, "raman_active": true, "kinetic_energy": "Ga 73%"}, {"frequency_cm-1": 178, "symmetry": "E1 (⊥ c)", "relative_intensity": 0, "raman_active": true, "kinetic_energy": "Ga 92%"}, {"frequency_cm-1": 178, "symmetry": "E2", "relative_intensity": null, "raman_active": true, "kinetic_energy": "Ga 92%"}, {"frequency_cm-1": 185, "symmetry": "A1 (∥ c)", "relative_intensity": 0, "raman_active": true, "kinetic_energy": "Ga 86%"}, {"frequency_cm-1": 192, "symmetry": "A1 (∥ c)", "relative_intensity": 3, "raman_active": true, "kinetic_energy": "Ga 87%"}, {"frequency_cm-1": 198, "symmetry": "B1", "relative_intensity": null, "raman_active": false, "kinetic_energy": "Ga 90%"}, {"frequency_cm-1": 206, "symmetry": "B1", "relative_intensity": null, "raman_active": false, "kinetic_energy": "Ga 91%"}, {"frequency_cm-1": 206, "symmetry": "A1 (∥ c)", "relative_intensity": 9, "raman_active": true, "kinetic_energy": "Ga 82%, O 17%"}, {"frequency_cm-1": 206, "symmetry": "E2", "relative_intensity": null, "raman_active": true, "kinetic_energy": "Ga 85%"}, {"frequency_cm-1": 208, "symmetry": "A1 (∥ c)", "relative_intensity": 1, "raman_active": true, "kinetic_energy": "Ga 86%"}, {"frequency_cm-1": 208, "symmetry": "E1 (⊥ c)", "relative_intensity": 0, "raman_active": true, "kinetic_energy": "Ga 85%"}, {"frequency_cm-1": 218, "symmetry": "A2", "relative_intensity": null, "raman_active": false, "kinetic_energy": "O 96%"}, {"frequency_cm-1": 219, "symmetry": "B2", "relative_intensity": null, "raman_active": false, "kinetic_energy": "O 96%"}, {"frequency_cm-1": 220, "symmetry": "E1 (⊥ c)", "relative_intensity": 1, "raman_active": true, "kinetic_energy": "Ga 78%, O 22%"}, {"frequency_cm-1": 232, "symmetry": "E2", "relative_intensity": null, "raman_active": true, "kinetic_energy": "Ga 54%, O 46%"}, {"frequency_cm-1": 245, "symmetry": "E2", "relative_intensity": null, "raman_active": true, "kinetic_energy": "Ga 84%, O 16%"}, {"frequency_cm-1": 247, "symmetry": "E1 (⊥ c)", "relative_intensity": 4, "raman_active": true, "kinetic_energy": "Ga 51%, O 48%"}, {"frequency_cm-1": 250, "symmetry": "B1", "relative_intensity": null, "raman_active": false, "kinetic_energy": "Ga 79%, O 18%"}, {"frequency_cm-1": 258, "symmetry": "E2", "relative_intensity": null, "raman_active": true, "kinetic_energy": "O 60%, Ga 39%"}, {"frequency_cm-1": 263, "symmetry": "E1 (⊥ c)", "relative_intensity": 3, "raman_active": true, "kinetic_energy": "O 81%, Ga 19%"}, {"frequency_cm-1": 280, "symmetry": "E2", "relative_intensity": null, "raman_active": true, "kinetic_energy": "O 84%, Ga 16%"}, {"frequency_cm-1": 282, "symmetry": "B1", "relative_intensity": null, "raman_active": false, "kinetic_energy": "Ga 91%"}, {"frequency_cm-1": 283, "symmetry": "B2", "relative_intensity": null, "raman_active": false, "kinetic_energy": "O 99%"}, {"frequency_cm-1": 283, "symmetry": "A2", "relative_intensity": null, "raman_active": false, "kinetic_energy": "O 99%"}, {"frequency_cm-1": 284, "symmetry": "E1 (⊥ c)", "relative_intensity": 63, "raman_active": true, "kinetic_energy": "O 78%, Ga 22%"}, {"frequency_cm-1": 291, "symmetry": "A1 (∥ c)", "relative_intensity": 17, "raman_active": true, "kinetic_energy": "Ga 83%, O 17%"}, {"frequency_cm-1": 294, "symmetry": "E2", "relative_intensity": null, "raman_active": true, "kinetic_energy": "O 85%, Ga 15%"}, {"frequency_cm-1": 294, "symmetry": "E1 (⊥ c)", "relative_intensity": 5, "raman_active": true, "kinetic_energy": "Ga 50%, O 50%"}, {"frequency_cm-1": 305, "symmetry": "E1 (⊥ c)", "relative_intensity": 88, "raman_active": true, "kinetic_energy": "O 71%, Ga 29%"}, {"frequency_cm-1": 309, "symmetry": "A1 (∥ c)", "relative_intensity": 27, "raman_active": true, "kinetic_energy": "Ga 79%, O 21%"}, {"frequency_cm-1": 310, "symmetry": "E2", "relative_intensity": null, "raman_active": true, "kinetic_energy": "O 83%, Ga 17%"}, {"frequency_cm-1": 313, "symmetry": "E2", "relative_intensity": null, "raman_active": true, "kinetic_energy": "Ga 54%, O 46%"}, {"frequency_cm-1": 315, "symmetry": "B1", "relative_intensity": null, "raman_active": false, "kinetic_energy": "Ga 85%, O 15%"}, {"frequency_cm-1": 316, "symmetry": "E1 (⊥ c)", "relative_intensity": 14, "raman_active": true, "kinetic_energy": "O 54%, Ga 46%"}, {"frequency_cm-1": 329, "symmetry": "E1 (⊥ c)", "relative_intensity": 43, "raman_active": true, "kinetic_energy": "O 77%, Ga 23%"}, {"frequency_cm-1": 330, "symmetry": "A1 (∥ c)", "relative_intensity": 76, "raman_active": true, "kinetic_energy": "O 56%, Ga 44%"}, {"frequency_cm-1": 333, "symmetry": "B1", "relative_intensity": null, "raman_active": false, "kinetic_energy": "Ga 70%, O 30%"}, {"frequency_cm-1": 336, "symmetry": "E2", "relative_intensity": null, "raman_active": true, "kinetic_energy": "O 64%, Ga 36%"}, {"frequency_cm-1": 338, "symmetry": "A2", "relative_intensity": null, "raman_active": false, "kinetic_energy": "O 100%"}, {"frequency_cm-1": 338, "symmetry": "B2", "relative_intensity": null, "raman_active": false, "kinetic_energy": "O 100%"}, {"frequency_cm-1": 338, "symmetry": "A1 (∥ c)", "relative_intensity": 27, "raman_active": true, "kinetic_energy": "Ga 70%, O 30%"}, {"frequency_cm-1": 346, "symmetry": "E2", "relative_intensity": null, "raman_active": true, "kinetic_energy": "Ga 95%"}, {"frequency_cm-1": 350, "symmetry": "E1 (⊥ c)", "relative_intensity": 5, "raman_active": true, "kinetic_energy": "Ga 89%"}, {"frequency_cm-1": 368, "symmetry": "B1", "relative_intensity": null, "raman_active": false, "kinetic_energy": "Ga 64%, O 36%"}, {"frequency_cm-1": 369, "symmetry": "A1 (∥ c)", "relative_intensity": 16, "raman_active": true, "kinetic_energy": "Ga 65%, O 35%"}, {"frequency_cm-1": 374, "symmetry": "E2", "relative_intensity": null, "raman_active": true, "kinetic_energy": "O 97%"}, {"frequency_cm-1": 377, "symmetry": "E1 (⊥ c)", "relative_intensity": 0, "raman_active": true, "kinetic_energy": "O 96%"}, {"frequency_cm-1": 416, "symmetry": "B1", "relative_intensity": null, "raman_active": false, "kinetic_energy": "O 71%, Ga 29%"}, {"frequency_cm-1": 422, "symmetry": "E2", "relative_intensity": null, "raman_active": true, "kinetic_energy": "O 89%"}, {"frequency_cm-1": 423, "symmetry": "E1 (⊥ c)", "relative_intensity": 0, "raman_active": true, "kinetic_energy": "O 89%"}, {"frequency_cm-1": 425, "symmetry": "A1 (∥ c)", "relative_intensity": 6, "raman_active": true, "kinetic_energy": "O 71%, Ga 29%"}, {"frequency_cm-1": 429, "symmetry": "B1", "relative_intensity": null, "raman_active": false, "kinetic_energy": "O 63%, Ga 37%"}, {"frequency_cm-1": 434, "symmetry": "A1 (∥ c)", "relative_intensity": 10, "raman_active": true, "kinetic_energy": "O 68%, Ga 32%"}, {"frequency_cm-1": 441, "symmetry": "E1 (⊥ c)", "relative_intensity": 1, "raman_active": true, "kinetic_energy": "O 95%", "motion": "stretches Ga–O"}, {"frequency_cm-1": 445, "symmetry": "E2", "relative_intensity": null, "raman_active": true, "kinetic_energy": "O 95%", "motion": "stretches Ga–O"}, {"frequency_cm-1": 467, "symmetry": "E2", "relative_intensity": null, "raman_active": true, "kinetic_energy": "O 87%", "motion": "stretches Ga–O"}, {"frequency_cm-1": 467, "symmetry": "E1 (⊥ c)", "relative_intensity": 70, "raman_active": true, "kinetic_energy": "O 87%", "motion": "stretches Ga–O"}, {"frequency_cm-1": 478, "symmetry": "E1 (⊥ c)", "relative_intensity": 21, "raman_active": true, "kinetic_energy": "O 90%", "motion": "stretches Ga–O"}, {"frequency_cm-1": 479, "symmetry": "E2", "relative_intensity": null, "raman_active": true, "kinetic_energy": "O 89%", "motion": "stretches Ga–O"}, {"frequency_cm-1": 484, "symmetry": "A1 (∥ c)", "relative_intensity": 0, "raman_active": true, "kinetic_energy": "O 77%, Ga 23%", "motion": "stretches Ga–O"}, {"frequency_cm-1": 492, "symmetry": "E2", "relative_intensity": null, "raman_active": true, "kinetic_energy": "O 95%", "motion": "stretches Ga–O"}, {"frequency_cm-1": 492, "symmetry": "E1 (⊥ c)", "relative_intensity": 0, "raman_active": true, "kinetic_energy": "O 94%", "motion": "stretches Ga–O"}, {"frequency_cm-1": 493, "symmetry": "B1", "relative_intensity": null, "raman_active": false, "kinetic_energy": "O 73%, Ga 27%", "motion": "stretches Ga–O"}, {"frequency_cm-1": 495, "symmetry": "B1", "relative_intensity": null, "raman_active": false, "kinetic_energy": "O 89%", "motion": "stretches Ga–O"}, {"frequency_cm-1": 506, "symmetry": "A1 (∥ c)", "relative_intensity": 0, "raman_active": true, "kinetic_energy": "O 85%", "motion": "stretches Ga–O"}, {"frequency_cm-1": 512, "symmetry": "E2", "relative_intensity": null, "raman_active": true, "kinetic_energy": "O 86%", "motion": "stretches Ga–O"}, {"frequency_cm-1": 512, "symmetry": "E1 (⊥ c)", "relative_intensity": 100, "raman_active": true, "kinetic_energy": "O 86%", "motion": "stretches Ga–O"}, {"frequency_cm-1": 519, "symmetry": "B1", "relative_intensity": null, "raman_active": false, "kinetic_energy": "O 85%", "motion": "stretches Ga–O"}, {"frequency_cm-1": 543, "symmetry": "B2", "relative_intensity": null, "raman_active": false, "kinetic_energy": "O 91%", "motion": "stretches Ga–O"}, {"frequency_cm-1": 543, "symmetry": "A2", "relative_intensity": null, "raman_active": false, "kinetic_energy": "O 91%", "motion": "stretches Ga–O"}, {"frequency_cm-1": 544, "symmetry": "A2", "relative_intensity": null, "raman_active": false, "kinetic_energy": "O 90%", "motion": "stretches Ga–O"}, {"frequency_cm-1": 544, "symmetry": "B2", "relative_intensity": null, "raman_active": false, "kinetic_energy": "O 90%", "motion": "stretches Ga–O"}, {"frequency_cm-1": 551, "symmetry": "A1 (∥ c)", "relative_intensity": 0, "raman_active": true, "kinetic_energy": "O 90%", "motion": "stretches Ga–O"}, {"frequency_cm-1": 551, "symmetry": "B1", "relative_intensity": null, "raman_active": false, "kinetic_energy": "O 90%", "motion": "stretches Ga–O"}, {"frequency_cm-1": 562, "symmetry": "E2", "relative_intensity": null, "raman_active": true, "kinetic_energy": "O 86%", "motion": "stretches Ga–O"}, {"frequency_cm-1": 563, "symmetry": "E1 (⊥ c)", "relative_intensity": 0, "raman_active": true, "kinetic_energy": "O 86%", "motion": "stretches Ga–O"}, {"frequency_cm-1": 566, "symmetry": "A1 (∥ c)", "relative_intensity": 2, "raman_active": true, "kinetic_energy": "O 96%", "motion": "stretches Ga–O"}, {"frequency_cm-1": 570, "symmetry": "B1", "relative_intensity": null, "raman_active": false, "kinetic_energy": "O 95%", "motion": "stretches Ga–O"}, {"frequency_cm-1": 572, "symmetry": "E2", "relative_intensity": null, "raman_active": true, "kinetic_energy": "O 94%", "motion": "stretches Ga–O"}, {"frequency_cm-1": 572, "symmetry": "E1 (⊥ c)", "relative_intensity": 18, "raman_active": true, "kinetic_energy": "O 94%", "motion": "stretches Ga–O"}, {"frequency_cm-1": 591, "symmetry": "E1 (⊥ c)", "relative_intensity": 11, "raman_active": true, "kinetic_energy": "O 94%", "motion": "stretches Ga–O"}, {"frequency_cm-1": 594, "symmetry": "E2", "relative_intensity": null, "raman_active": true, "kinetic_energy": "O 93%", "motion": "stretches Ga–O"}, {"frequency_cm-1": 596, "symmetry": "E2", "relative_intensity": null, "raman_active": true, "kinetic_energy": "O 94%", "motion": "stretches Ga–O"}, {"frequency_cm-1": 597, "symmetry": "E1 (⊥ c)", "relative_intensity": 7, "raman_active": true, "kinetic_energy": "O 92%", "motion": "stretches Ga–O"}, {"frequency_cm-1": 607, "symmetry": "E2", "relative_intensity": null, "raman_active": true, "kinetic_energy": "O 92%", "motion": "stretches Ga–O"}, {"frequency_cm-1": 608, "symmetry": "E1 (⊥ c)", "relative_intensity": 68, "raman_active": true, "kinetic_energy": "O 92%", "motion": "stretches Ga–O"}, {"frequency_cm-1": 620, "symmetry": "A1 (∥ c)", "relative_intensity": 41, "raman_active": true, "kinetic_energy": "O 88%", "motion": "stretches Ga–O"}, {"frequency_cm-1": 656, "symmetry": "E1 (⊥ c)", "relative_intensity": 0, "raman_active": true, "kinetic_energy": "O 97%", "motion": "stretches Ga–O"}, {"frequency_cm-1": 656, "symmetry": "E2", "relative_intensity": null, "raman_active": true, "kinetic_energy": "O 97%", "motion": "stretches Ga–O"}, {"frequency_cm-1": 658, "symmetry": "B1", "relative_intensity": null, "raman_active": false, "kinetic_energy": "O 90%", "motion": "stretches Ga–O"}, {"frequency_cm-1": 659, "symmetry": "A1 (∥ c)", "relative_intensity": 0, "raman_active": true, "kinetic_energy": "O 91%", "motion": "stretches Ga–O"}, {"frequency_cm-1": 665, "symmetry": "E2", "relative_intensity": null, "raman_active": true, "kinetic_energy": "O 98%", "motion": "stretches Ga–O"}, {"frequency_cm-1": 665, "symmetry": "E1 (⊥ c)", "relative_intensity": 0, "raman_active": true, "kinetic_energy": "O 98%", "motion": "stretches Ga–O"}, {"frequency_cm-1": 700, "symmetry": "B1", "relative_intensity": null, "raman_active": false, "kinetic_energy": "O 83%, Ga 17%", "motion": "stretches Ga–O"}, {"frequency_cm-1": 709, "symmetry": "A1 (∥ c)", "relative_intensity": 0, "raman_active": true, "kinetic_energy": "O 99%", "motion": "stretches Ga–O"}, {"frequency_cm-1": 710, "symmetry": "B1", "relative_intensity": null, "raman_active": false, "kinetic_energy": "O 97%", "motion": "stretches Ga–O"}, {"frequency_cm-1": 722, "symmetry": "A1 (∥ c)", "relative_intensity": 0, "raman_active": true, "kinetic_energy": "O 96%", "motion": "stretches Ga–O"}, {"frequency_cm-1": 723, "symmetry": "B1", "relative_intensity": null, "raman_active": false, "kinetic_energy": "O 97%", "motion": "stretches Ga–O"}, {"frequency_cm-1": 733, "symmetry": "B1", "relative_intensity": null, "raman_active": false, "kinetic_energy": "O 98%", "motion": "stretches Ga–O"}, {"frequency_cm-1": 734, "symmetry": "A1 (∥ c)", "relative_intensity": 0, "raman_active": true, "kinetic_energy": "O 99%", "motion": "stretches Ga–O"}, {"frequency_cm-1": 738, "symmetry": "A1 (∥ c)", "relative_intensity": 1, "raman_active": true, "kinetic_energy": "O 96%", "motion": "stretches Ga–O"}, {"frequency_cm-1": 742, "symmetry": "B1", "relative_intensity": null, "raman_active": false, "kinetic_energy": "O 95%", "motion": "stretches Ga–O"}, {"frequency_cm-1": 753, "symmetry": "A1 (∥ c)", "relative_intensity": 0, "raman_active": true, "kinetic_energy": "O 97%", "motion": "stretches Ga–O"}, {"frequency_cm-1": 753, "symmetry": "B1", "relative_intensity": null, "raman_active": false, "kinetic_energy": "O 96%", "motion": "stretches Ga–O"}]}, "ground_state": {"method": "r²SCAN", "program": "dft", "energy_above_hull_meV_per_atom": 0, "magnetic_order": "none"}, "notes_on_the_results": {"notes": ["The second strongest line, at 305 cm⁻¹, is 88% as strong as the strongest, so a small error could make them change places.", "The Born charges, as means over directions and each element's atoms, are 2.78 for Ba, 3.18 for Ga and −2.16 for O. A line's dipole needn't follow from the mean Born charges, since their principal values run from −2.92 to −1.68 for O."]}, "run_times": {"this_property": ["r²SCAN DFPT Γ-point phonons, permittivity and Born charges with their ground state (64 atoms, 16 k-points, further k-points of its own for the field's response): 14 min on 4 vCPUs (Intel Xeon 6975P-C)."]}}